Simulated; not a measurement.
{"formula": "YGaTeO6", "space_group": "P-31c", "property": "refractive index and optical absorption", "method": {"name": "r²SCAN by independent particles, moved to HSE06's gap, without excitons, local fields, phonons or spin–orbit coupling", "program": "dft", "known_error": "In our tests on 54 crystals with direct gaps over 1.2 eV, it missed the refractive index measured below the gap by 3% on average, while Abbe numbers were about a quarter too high, and absorption near the edge was often only half the measured."}, "notes": ["If p, d or f levels of Te form a band edge, spin–orbit coupling mixes them, which can brighten a weak or forbidden transition, though not one that parity forbids.", "The remaining notes are on the crystal's structure and ground state.", "The gap in r²SCAN is typically 20 to 30% too narrow, by our tests."], "values": {"refractive_index_at_long_wavelengths": 1.86, "electronic_permittivity": 3.45, "refractive_index_at_589_nm": 1.88, "refractive_index_at_589_nm_by_polarisation": {"across c": 1.89, "along c": 1.86}, "birefringence_at_long_wavelengths": 0.033, "birefringence_at_589_nm": 0.034, "abbe_number": 51, "onset_of_direct_absorption_at_1_per_μm_eV": 5.63, "onset_above_band_gap_eV": 0.31, "onset_of_direct_absorption_at_10_per_μm_eV": 6.14, "direct_absorption_at_589_nm_per_μm": 0, "efficiency_of_an_ideal_solar_cell_0.5_μm_thick_by_direct_absorption_percent": 0.0}, "structure": {"cell": {"a": 5.101, "c": 9.781}, "sites": [["Y", "2b", 0, 0, 0], ["Ga", "2c", "1/3", "2/3", 0.25], ["Te", "2d", "2/3", "1/3", 0.25], ["O", "12i", 0.0085, 0.3665, 0.6402]], "relaxed_in": "r²SCAN", "starting_structure": "a calculated one from the Alexandria database"}, "ground_state": {"method": "r²SCAN", "program": "dft", "energy_above_hull_meV_per_atom": 0, "magnetic_order": "none"}, "notes_on_the_results": {"notes": ["Every transition is moved up by 1.17 eV, which makes the least direct gap 5.39 eV, as in HSE06. The band gap in HSE06 is 5.32 eV, and without phonons nothing is absorbed between the two.", "The transition across r²SCAN's least direct gap, at Γ, is weak: its Kane energy 2|p|²/m is 0.13 eV, as a mean over polarisations (0.20 across c and 0.00 along c). That is summed over the 2 transitions within about 0.03 eV of the lowest. The first transition at that point whose mean Kane energy is 1 eV or more lies 0.26 eV higher.", "The polarisations' onsets lie close together: their spread, from where one reaches 1 per μm to where all do, is 0.06 eV.", "Up to 12 eV, the mean ε₂, smoothed, has peaks of 1.9 at 6.8 eV and 6.3 at 10.9 eV.", "The onsets share the error of HSE06's gap. In our tests on crystals other than halides to which it gave 4 to 6 eV, HSE06 missed 14 measured band gaps by 0.4 eV on average, nearly always too narrow, and 28 edges of absorption by as much, either way."]}, "run_times": {"this_property": ["HSE06 single point with band energies (18 atoms, 32 k-points, bands at 2 k-points): 20 s on 16 vCPUs (AMD EPYC).", "r²SCAN single point with independent-particle optics, 2 runs (18 atoms, 75 k-points): 15 s (1 k-point for the optics, 40 empty bands) and 4.0 min (60 empty bands) on 4 vCPUs (AMD EPYC).", "Together these used 22 vCPU-minutes."]}}